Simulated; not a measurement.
{"formula": "HfZr3O", "space_group": "Pm-3m", "property": "optical response and colour of a metal", "method": {"name": "r²SCAN", "program": "dft", "known_error": "In our tests on 21 metals, its reflectance near 633 nm missed the measured one by 4 percentage points in the median, but by 19 to 28 in copper, TiN and AuAl₂, and in an earlier test by 38 in VN."}, "notes": ["The spectrum is that of independent particles, without local fields or spin–orbit coupling. The free electrons' damping isn't calculated, but taken as 0.1 eV. The transitions between bands are smeared by 0.1 eV, and their lifetimes, which would smooth peaks and dips, are left out.", "A reflectance is a flat surface's at normal incidence, and the colour is that of its mirror reflection in daylight. They and ε are means over polarisations. The film is free-standing and has that mean ε, and the sunlight is AM1.5G. The sphere is far smaller than the wavelength, and a value for a range is a mean over photon energy.", "The lowest plasmon is taken as the first energy at which ε₁ rises through zero with an ε₂ under 2, or under 5 if that zero is sharp. The strongest peak of energy loss can lie far higher. Over 8 eV ε₁ often grazes zero, so the plasmon can be many eV wide, and another zero could have counted. Its energy hasn't been tested against measurement."], "values": {"unscreened_plasma_energy_of_free_electrons_eV": 4.62, "lowest_plasmon_eV": 8.87, "interband_onset_eV": null, "reflectance_percent": {"450 nm": 62, "550 nm": 65, "633 nm": 59, "650 nm": 58}, "permittivity_at_633_nm": {"ε1": 3.1, "ε2": 31}, "interband_ε2": {"0.5 eV": 32, "0.75 eV": 44, "1 eV": 28, "1.25 eV": 23, "1.5 eV": 28, "2 eV": 31, "3 eV": 12, "5 eV": 7.5}, "colour_CIELAB": {"L*": 83, "a*": -3, "b*": 1, "C*": 3}, "sunlight_absorbed_by_an_opaque_piece_percent": 40, "daylight_through_a_10_nm_film_percent": 15, "absorption_of_a_small_sphere_in_water_um2_per_um3": {"400 to 700 nm": 13, "700 to 1350 nm": 4.7}, "mean_interband_ε2_from_800_to_2500_nm": 31}, "structure": {"cell": {"a": 4.534}, "sites": [["Hf", "1a", 0, 0, 0], ["Zr", "3c", 0, 0.5, 0.5], ["O", "1b", 0.5, 0.5, 0.5]], "relaxed_in": "r²SCAN", "starting_structure": "a calculated one from the Alexandria database"}, "ground_state": {"method": "r²SCAN", "program": "dft", "energy_above_hull_meV_per_atom": 38, "magnetic_order": "none"}, "notes_on_the_results": {"notes": ["The mean ε₁ first rises through zero at 1.13 eV, but with an ε₂ of 25 that is too damped to count as a plasmon. The lowest zero that is sharp, or has little loss, is the plasmon at 8.87 eV.", "Up to 8 eV, the mean ε₂ of the transitions between bands has local peaks of 45 at 0.8 eV, 32 at 2.0 eV and 11 at 3.7 eV. It is already over 1 at 0.3 eV, the lowest energy that is looked at, so no onset is given. A clear window, in which it stays under 1 just above the plasmon, is looked for only where the plasmon lies under 5 eV.", "Between 0.5 and 5 eV, a small sphere of it in water absorbs with its most prominent peak at 3.36 eV, where its cross-section for each volume is 44 μm² per μm³ and ε is −2.9 + 8.2i. By 5 eV that cross-section has risen further, to 71. The sphere's plasmon needs ε₁ near −3.5 and a small ε₂."]}, "run_times": {"this_property": ["r²SCAN single point with independent-particle optics (5 atoms, 686 k-points, 48 empty bands): 1.8 min on 4 vCPUs (AMD EPYC)."]}}